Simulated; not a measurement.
{"formula": "K2Si2O5", "space_group": "Cc", "property": "point defect", "of": {"defect": "Si vacancy", "site_is_one_of": [["Si", "4a", 0.1046, 0.2713, 0.2158], ["Si", "4a", 0.2007, 0.0269, 0.3541], ["Si", "4a", 0.2205, 0.4839, 0.8026], ["Si", "4a", 0.3284, 0.0175, 0.7001], ["Si", "4a", 0.3416, 0.4823, 0.6433], ["Si", "4a", 0.446, 0.2525, 0.8028]]}, "method": {"name": "r²SCAN supercell at one k-point, searched from several starting structures in PBEsol, corrected for its size, and set against HSE06's band edges", "program": "VASP 6.6.1, with our DFT code for the band edges and the permittivity, and pydefect 0.10.1 for the correction"}, "notes": ["Only the nearest neighbours are listed, so longer bonds may be left out.", "The remaining notes are on the crystal's structure and ground state.", "The gap in r²SCAN is typically 20 to 30% too narrow, by our tests."], "caution": "Some of these results are doubtful; see the notes after them.", "values": {"stable_charges": null, "transition_levels": null, "formation_energy_with_fermi_level_at_valence_band_top_eV": null, "formation_energy_with_fermi_level_in_mid_gap_eV": null}, "structure": {"cell": {"a": 16.445, "b": 11.258, "c": 9.958, "beta": 116.19}, "sites": [["K", "4a", 0, 0.015, 0], ["K", "4a", 0.0221, 0.2366, 0.7626], ["K", "4a", 0.0611, 0.4768, 0.9441], ["K", "4a", 0.1587, 0.2236, 0.6012], ["K", "4a", 0.3106, 0.2318, -0.0035], ["K", "4a", 0.363, 0.2413, 0.4082], ["Si", "4a", 0.1046, 0.2713, 0.2158], ["Si", "4a", 0.2007, 0.0269, 0.3541], ["Si", "4a", 0.2205, 0.4839, 0.8026], ["Si", "4a", 0.3284, 0.0175, 0.7001], ["Si", "4a", 0.3416, 0.4823, 0.6433], ["Si", "4a", 0.446, 0.2525, 0.8028], ["O", "4a", 0.0404, 0.298, 0.3023], ["O", "4a", 0.047, 0.2432, 0.0455], ["O", "4a", 0.1199, 0.058, 0.7625], ["O", "4a", 0.1614, 0.3804, 0.8191], ["O", "4a", 0.1658, 0.3915, 0.2402], ["O", "4a", 0.1791, 0.1705, 0.3202], ["O", "4a", 0.2374, 0.015, 0.5372], ["O", "4a", 0.2557, 0.4411, 0.677], ["O", "4a", 0.2907, 0.0039, 0.828], ["O", "4a", 0.3086, 0.4815, 0.4605], ["O", "4a", 0.3647, 0.1558, 0.7126], ["O", "4a", 0.3818, 0.3959, 0.22], ["O", "4a", 0.4004, 0.0818, 0.2235], ["O", "4a", 0.4155, 0.3716, 0.6954], ["O", "4a", 0.4641, 0.2762, 0.9689]], "relaxed_in": "r²SCAN", "starting_structure": "a measured one from the Crystallography Open Database"}, "ground_state": {"method": "r²SCAN", "program": "our DFT code", "energy_above_hull_meV_per_atom": 0, "magnetic_order": "none"}, "notes_on_the_results": {"notes": ["Charges from +2 to −4 were calculated, in a supercell of 54 atoms whose images lie 10.0 Å apart. There, at one mean-value k-point, away from Γ, VASP relaxed 59 defect structures with PBEsol, and then, with r²SCAN, the best at each charge that the defect held. A relaxation stops, often at its first step in the second functional, once it is predicted to gain under 4 meV more in the first or 8 meV in the second, and that gain is counted. One that runs out of steps may have up to 50 meV left. The size correction (after Kumagai and Oba) uses a static permittivity of 5.5 to 7.3 by axis. Of the six sites that Si has, only three were calculated.", "The band edges are HSE06's, by our DFT code, 6.2 eV apart. Aligned by the mean electrostatic potential, HSE06's valence-band top lies 0.81 eV below r²SCAN's, and its conduction-band bottom 0.27 eV above r²SCAN's, whose gap is 5.09 eV with the supercell's settings. Unless it is said below, a deep level stays put while those edges move, so its depth changes by that edge's shift.", "The defect's levels aren't settled, since at a charge of 0, −2 and −4 the whole cell rearranged. Started from the same rearrangement, the perfect supercell gains nothing that matters in PBEsol, so the rearrangement is the defect's own, and reaches too far for this cell.", "The study goes on without counting those runs of the defect, so none of the numbers below is settled. That leaves no calculated state at a charge of −4, though one there may be stable. It may lie far lower, so any formation energy below may be far too high, and any charge beyond those that were calculated is a guess. As the Fermi level rises through the gap, the defect's charge goes from +2 to +1, then 0, then −1, then −2, then −3. (+2/+1) lies 0.33 eV above the valence-band top and 5.84 eV below the conduction-band bottom. (+1/0) lies 1.28 eV above the valence-band top and 4.89 eV below the conduction-band bottom. (0/−1) lies 2.27 eV above the valence-band top and 3.90 eV below the conduction-band bottom. (−1/−2) lies 3.28 eV above the valence-band top and 2.89 eV below the conduction-band bottom. (−2/−3) lies 4.37 eV above the valence-band top and 1.80 eV below the conduction-band bottom.", "At a charge of −3, with one unpaired electron and 91% of the atoms' spin on one O, one K atom nearby moves 2.0 Å towards the site, and then has 6 O at 2.61 to 3.14 Å, while 2 other K atoms move 1.4 to 1.8 Å. At a charge of −2, one O atom nearby moves 1.2 Å, and then has 1 O at 1.47 Å, while 5 other O atoms move 0.6 to 0.8 Å. At a charge of −1, with one unpaired electron and 95% of the atoms' spin on two O, one O atom nearby moves 1.1 Å, and then has 1 O at 1.33 Å, while 7 other O atoms move 0.5 to 0.7 Å. At a charge of 0, one O atom nearby moves 1.7 Å, and then has 1 O at 1.45 Å and 1 Si at 1.75 Å, while 2 other O atoms move 1.1 to 1.2 Å, and 3 atoms have between them formed 2 O–O bonds of 1.46 Å. At a charge of +1, with one unpaired electron and 90% of the atoms' spin on two O, one O atom nearby moves 1.7 Å, into the empty site, and then has 1 O at 1.45 Å and 1 Si at 1.75 Å, while 2 other O atoms move 1.0 to 1.2 Å, and 3 atoms have between them formed 2 O–O bonds of 1.45 Å.", "Formation energy, not settled: 4.50 eV with the Fermi level in mid-gap (3.70 eV at the valence-band top and −3.27 eV at the conduction-band bottom), under the conditions of growth that favour the defect most, with a chemical potential, counted from the element at 0 K, of −7.19 eV for Si, in equilibrium with O₂ gas at 1000 K and 1 bar and solid K₂SiO₃ (structure by analogy). Under the conditions that favour it least, it costs 7.19 eV more. Where the energy is below zero, the defect would form until it had moved the Fermi level.", "At a charge of −2 the defect can capture a hole from the valence-band top, which frees 3.28 eV. Its luminescence isn't settled, since its levels aren't, so these numbers are only for information. The atoms then move, by 5.5 amu^½ Å in mass-weighted distance, and give 1.14 eV to phonons, so the emission peaks at 2.14 eV. Of that relaxation, 0.57 eV is the correction for the cell's size, mostly for the ions' polarisation beyond it. The motion and its forces are only those within the cell. By the forces that set off that motion, the phonons' mean energy is 62 meV, and so the Huang–Rhys factor is 18. That makes the band 0.63 eV wide at half its height in the cold, and 0.69 eV at 300 K. The two states' parabolas cross 1.0 eV up, which is the classical barrier to capture without light. Any error in HSE06's gap passes into these energies.", "At a charge of +2, +1, 0, −1, −2, −3 and −4 at least one starting structure didn't settle, or rearranged the whole cell, and is left out. It didn't settle on every site, so a lower one may have been missed. At a charge of −2 or above, the vacancy's holes can bond the anions around it in many ways. So further starting structures brought those anions together, or moved one towards the empty site. The most promising new structures, if any, were also relaxed in r²SCAN, and count where it finds them clearly lower. A still lower one isn't ruled out.", "These further numbers aren't settled. States at a charge of 0, −2 and −4 aren't counted, since the whole cell rearranged. If they are counted, then by r²SCAN's own states, at +2, +1, 0, −1, −2, −3 and −4, (+2/0) lies 0.10 eV above the valence-band top, (0/−2) lies 3.03 eV above the valence-band top, (−2/−3) lies 0.89 eV below the conduction-band bottom and the uncounted state at a charge of −4 misses being stable by 0.96 eV. The formation energy in mid-gap is then 3.79 eV, under the conditions of growth that favour the defect most.", "Another form of this crystal is 4 meV per atom lower, so this one may be unstable to a distortion that this supercell can't hold."], "on_the_method": {"known_error": "This sort of defect wasn't checked systematically, but donors' levels deeper than 0.1 eV were 0.4 eV from measured ones on average, and anion vacancies' 0.6 eV; formation energies were 0.5 eV off for Schottky and Frenkel pairs, nearly all in halides, and a like calculation of neutral oxygen vacancies was 0.8 eV off."}}, "run_times": {"this_property": ["Our DFT code, r²SCAN single point (54 atoms, 12 k-points): 25 s on 16 vCPUs (Intel Xeon).", "Our DFT code, HSE06 single point (54 atoms, 9 k-points): 2.9 min on 32 vCPUs (Intel Xeon).", "Our DFT code, r²SCAN single point with band energies (54 atoms, 3×3×3 k-mesh, bands at 4 k-points): 20 s on 16 vCPUs (Intel Xeon).", "Our DFT code, r²SCAN DFPT Γ-point phonons, permittivity and Born charges with their ground state (54 atoms, 12 k-points, further k-points of its own for the field's response): 6.5 min on 16 vCPUs (Intel Xeon).", "pydefect, finite-size charge corrections, 59 runs: 1 to 3 s each on 4 vCPUs, summing to 2.1 min.", "Its runs, timed or not, include those on the perfect crystal, and any on an element, but not those behind its hull of competing phases."]}}